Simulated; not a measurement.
{"fragment": "O", "formula": "O", "covered_by": "dmpd*, 2 in the cell, or 1.2 a nm²", "abbreviations": {"dmpd": "2,4-dimethylpentadienyl, C7H11"}, "face": "Ru(10-15)", "about": "Part of a network of reactions for the thermal atomic layer deposition of Ru on itself. The slab was cut from the crystal at rev-vdW-DF2's lattice (a = 2.711, c = 4.276 Å), and is 7.2 Å thick, with its lowest 50% of atoms held. It has narrow (0001) terraces, between steps of both close-packed sorts. In rev-vdW-DF2's tests of this slab with Cl, CO and an adatom, a finer k-mesh than the energies' moved an energy of adsorption by up to 0.01 eV (0.6%), a wider cell (where the site was the same) by 0.01 eV (0.6%), and more held layers by 0.13 eV (7.0%), where the percentages are of those energies' mean size.", "method": "Plane-wave PAW DFT in our DFT code. rev-vdW-DF2 made the structures and vibrations, from starts that learned potentials proposed, and r²SCAN+rVV10, optB88-vdW and RPBE are single points on those structures. optB88-vdW is close kin to rev-vdW-DF2, so their agreement shows little. RPBE has no dispersion, so it binds large fragments too weakly, to the slab and to each other. A star marks what is adsorbed. Energies are electronic, with no zero-point energy unless they say so. PET-MAD ran with D3 dispersion. The slab is Ru100, with its lowest 50 atoms held, in a cell of 1.69 nm² by 25 Å, with a dipole correction. Its k-mesh is 2×2 shifted for structures and 2×2 shifted for energies, which are extrapolated from a Gaussian smearing of 0.2 eV. Each energy had a search for lower electronic states. rev-vdW-DF2's also tested for a magnet, and the other methods have spin only where it found one. In a bond or a structure the slab's atoms are marked (s) and the layer's (l), and z is from the slab's highest atom under the layer alone. Atoms count as bonded within 1.22 times the sum of their covalent radii plus 0.1 Å, and hollows of different stacking aren't told apart. Wavenumbers are with the slab held still, so by the reduced mass the stretch of a bond to one of its atoms is too low, by up to about half where that atom is much the lighter. The layer is held still too, so the stretch of a heavy atom's bond to one of its light atoms can be several times too low. The layer's copies are spectators, and whatever the equation names is added to them. Every structure has that same count, which stay whole on the slab but are arranged anew, and its energy is taken against the layer alone, as its own search arranged it, which needn't be the lowest way. What is added can squeeze the spectators into the rest of a small cell, which can cost more than on a wide face at this coverage. Only a metal atom that is added, bare or in a complex, may bond to spectators, and not if one of its ligands is their like. Any other bond to one counts as another species, and so as another step. Whether such a layer would form, or last at a process's temperature, isn't tested here.", "the_layer_alone_in_rev-vdW-DF2": {"copies_by_their_bonds": {"C to 1 Ru (×3); C to 2 Ru (×2)": 1, "C to 1 Ru (×2); C to 2 Ru (×3)": 1}}, "known_errors": ["Against 9 binding energies of H, O and small molecules on Ru, Rh and Ir, derived from measurements, the mean absolute error was 0.33 eV (29% of the mean size) in rev-vdW-DF2, 0.49 (43%) in r²SCAN+rVV10, 0.33 (29%) in optB88-vdW and 0.29 (25%) in RPBE. In rev-vdW-DF2, all of them were too strong. RPBE's error is mostly that of NH₃ and two alkanes, which it binds too weakly or not at all. In rev-vdW-DF2, 7 differences between them of over 0.2 eV (0.61 on average) were 25% off, and 100% had the right sign. So rev-vdW-DF2 missed our pass mark (0.2 eV and 25%, with differences under 50% off and 85% right in sign). Trends between faces are barely tested. No measured case had a halogen, a precursor or a large ligand, or was on Mo or a compound.", "That check is of clean faces. Among spectators only two values were checked, water's binding among O on Ru and CO's barrier to burning among O on Rh (with 0.44 of a layer, against the measured 0.5), and the mean absolute error was 0.18 eV (20% of the mean size) in rev-vdW-DF2, 0.33 (37%) in r²SCAN+rVV10, 0.18 (21%) in optB88-vdW and 0.27 (30%) in RPBE. These are too few for a pass.", "A lower arrangement may exist. A fragment that is no step's reactant has seldom had such a start.", "Of 161 random states and tops on covered faces, a search twice as long from another seed found one lower by over 0.1 eV for 29 (18%), by 1.12 eV at most, and only a higher one for 25. It found one for 1 of the 2 that had none.", "In 14 random cases with no spin in the narrower cells, VASP's r²SCAN+rVV10 gave the saddles' heights over their two ends within 0.008 eV of this program's on average (1.0% of their mean size), and 0.04 eV at worst."], "search": "The learned potential PET-MAD relaxed 66 starts, and then 32 changes to the lowest. Some were set aside, as a spectator broke up (5 starts); it bonded to a spectator (1 start). Another learned potential relaxed the lowest again. DFT relaxed 4 of the proposed structures.", "reaction": "H2O(g) → O* + H2(g)", "its_energy_eV": {"covered": {"rev-vdW-DF2": -0.79, "r²SCAN+rVV10": -0.83, "optB88-vdW": -0.86, "RPBE": -0.5, "range": "0.36 eV, 48% of their mean size (0.07 eV without RPBE)", "signs": "agree"}, "clean": {"rev-vdW-DF2": -0.78, "r²SCAN+rVV10": -0.83, "optB88-vdW": -0.83, "RPBE": -0.46}}, "rise_from_the_clean_face_eV": {"rev-vdW-DF2": -0.01, "r²SCAN+rVV10": 0.0, "optB88-vdW": -0.04, "RPBE": -0.04, "range": "0.04 eV, of values near zero (0.04 eV without RPBE)", "signs": "too near zero to tell"}, "in_rev-vdW-DF2": {"bonded": "O to 2 Ru", "bonded_on_the_clean_face": "O to 2 Ru", "bonds_to_the_slab_Å": {"O1–Ru(s)": [1.88, 1.92]}, "bader_charge_e": -0.84, "work_function_eV": {"the_layer_alone": 4.01, "with_it": 4.09}, "wavenumbers_cm-1": "174 416 554", "to_the_nearest_spectators_Å": ["O1–H(l) 2.57", "O1–H(l) 3.17"], "structure_Å": "O1 0.00 0.00 1.24; Ru(s) -0.51 1.37 0.01; Ru(s) 0.85 -1.12 0.00; H(l) -1.14 2.00 2.39; H(l) -2.55 -1.73 1.95"}, "notes": ["Some of the clean face's values are from a cell of another width."], "run_times": ["a search for a fragment's layers with the learned potential PET-MAD (190 atoms): 2,740 s on 16 vCPUs (AMD EPYC).", "anneals by molecular dynamics, and relaxations with a learned potential, and not DFT (136 atoms): 121 s on one shared H100.", "relaxations with a learned potential, and not DFT, 2 runs (136 to 137 atoms): 2 s each on one shared H100.", "rev-vdW-DF2 relaxation of a slab in our DFT code, 8 runs (136 to 137 atoms): 303 to 844 s each on 16 vCPUs (AMD EPYC, Intel Xeon).", "rev-vdW-DF2 single point on a slab in our DFT code, with a search for lower electronic states, 3 runs (136 to 137 atoms): 202 to 995 s each on 16 vCPUs (AMD EPYC, Intel Xeon).", "a search for a fragment's poses with the learned potential PET-MAD (101 atoms): 71 s on 16 vCPUs (AMD EPYC).", "a search for a fragment's poses among spectators with the learned potential PET-MAD (137 atoms): 433 s on 16 vCPUs (Intel Xeon).", "r²SCAN+rVV10 single point on a slab in our DFT code, with a search for lower electronic states, 2 runs (136 to 137 atoms): 408 to 443 s each on 16 vCPUs (AMD EPYC, Intel Xeon).", "optB88-vdW single point on a slab in our DFT code, with a search for lower electronic states, 2 runs (136 to 137 atoms): 75 to 206 s each on 16 vCPUs (AMD EPYC, Intel Xeon).", "RPBE single point on a slab in our DFT code, with a search for lower electronic states, 2 runs (136 to 137 atoms): 81 to 82 s each on 16 vCPUs (AMD EPYC, Intel Xeon).", "rev-vdW-DF2 force constants of an adsorbate by finite differences in our DFT code (137 atoms): 281 s on 16 vCPUs (Intel Xeon)."]}